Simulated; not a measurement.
{"formula": "C10H10ClNO3", "space_group": "P2_1", "property": "effective masses", "method": {"name": "r²SCAN+rVV10 without spin–orbit coupling or phonons, as the bare bands' conductivity masses, averaged over each edge's carriers at 300 K", "program": "The DFT code and BoltzTraP2 26.3.1", "known_error": "We have no test on crystals of molecules or on bands as narrow as its electrons', whose masses depend strongly on the functional, and whose real carriers often hop as small polarons."}, "notes": ["A carrier's mass is the harmonic mean over directions.", "The distance to the next band is the least at one k-point, among the states within 0.1 eV of the edge.", "Values are capped at 50 mₑ. A heavier mass is only rough, and the interpolation's noise can make it far too light.", "Coordinates of k are in the reciprocal axes of the conventional cell.", "The remaining notes are on the crystal's structure and ground state.", "In a crystal of molecules, the gap in r²SCAN+rVV10 was typically 35 to 45% narrower than by G₀W₀ in our tests."], "structure": {"cell": {"a": 5.64, "b": 7.976, "c": 10.364, "beta": 89.81}, "sites": [["C", "2a", -0.0031, -0.0058, 0.4316], ["C", "2a", 0.0676, 0.2817, 0.8528], ["C", "2a", 0.0562, 0.0791, 0.3185], ["C", "2a", 0.1467, 0, 0.5375], ["C", "2a", 0.1632, 0.7174, 0.8536], ["C", "2a", 0.2327, 0.4303, 0.8299], ["C", "2a", 0.2699, 0.1666, 0.3098], ["C", "2a", 0.3419, 0.4983, 0.9549], ["C", "2a", 0.3573, 0.0895, 0.5282], ["C", "2a", 0.4212, 0.1718, 0.4151], ["H", "2a", -0.0248, 0.7209, 0.239], ["H", "2a", 0.0983, 0.8298, 0.1055], ["H", "2a", 0.0975, 0.9387, 0.627], ["H", "2a", 0.1689, 0.426, 0.5612], ["H", "2a", 0.1635, 0.0556, 0.9025], ["H", "2a", 0.2425, 0.458, 0.0399], ["H", "2a", 0.316, 0.2305, 0.221], ["H", "2a", 0.3716, 0.3978, 0.7603], ["H", "2a", 0.413, 0.7397, 0.59], ["H", "2a", 0.4718, 0.968, 0.0345], ["O", "2a", 0.0975, 0.8611, 0.8334], ["O", "2a", 0.1766, 0.1682, 0.9387], ["O", "2a", 0.3216, 0.6791, 0.9447], ["N", "2a", 0.1008, 0.5778, 0.7868], ["Cl", "2a", 0.4555, 0.6005, 0.3388]], "relaxed_in": "r²SCAN+rVV10", "starting_structure": "a measured one from the Crystallography Open Database"}, "values": {"electron_mass_mₑ": 4.2, "electron_masses_by_direction_mₑ": {"along a": 2.1, "along b": 4.5, "along c": "over 50"}, "electron_density_of_states_mass_mₑ": 5.7, "effective_density_of_conduction_states_at_300_K_per_cm3": 3.4e+20, "conduction_bottom_at": "near k = (0.44, 0, −0.14)", "distance_to_the_next_conduction_band_eV": 0.0, "hole_mass_mₑ": 2.8, "hole_masses_by_direction_mₑ": {"at 9° from c": 1.5, "along b": 3.2, "at 9° from the normal to the bc plane": 14}, "hole_density_of_states_mass_mₑ": 3.4, "effective_density_of_valence_states_at_300_K_per_cm3": 1.6e+20, "valence_top_at": "zone-boundary point k = (0.5, 0, 0.5)", "distance_to_the_next_valence_band_eV": 0.18}, "ground_state": {"method": "r²SCAN+rVV10", "program": "dft", "energy_above_hull_meV_per_atom": 261, "magnetic_order": "none"}, "notes_on_the_results": {"notes": ["Electrons, whose edge lies at a point near k = (0.44, 0, −0.14): 2.09 mₑ along a, 4.48 along b and 76 along c, with a harmonic mean of 4.20. Their density-of-states mass, with all bands and valleys, is 5.71 mₑ. At the edge's own wavevector, the next band lies 0.12 eV higher. Among the states within 0.1 eV of the edge, that vertical distance falls to zero.", "The remaining notes are on the crystal's structure and ground state.", "Its volume ends 8% smaller than in the measured structure from which it began. The calculation leaves out thermal and zero-point expansion."]}, "run_times": {"this_property": ["r²SCAN+rVV10 single point with band energies, 6 runs (50 atoms, 24 k-points): from 14 s (bands at 1 k-point) to 63 s (bands at 263 k-points) on 16 vCPUs, summing to 4.3 min.", "BoltzTraP2, band interpolation and Boltzmann transport (50 atoms, 6 bands, 543 irreducible k-points): 3 s on 4 vCPUs (Intel Xeon).", "Together these used 70 vCPU-minutes."]}}